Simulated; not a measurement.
{"formula": "Sc3RuSi3", "space_group": "Pnma", "property": "surface energy and work function", "of": {"face": "(1 0 0)", "termination": "Sc, with RuSi at 0.28 Å beneath it as cut"}, "method": {"name": "r²SCAN on a slab", "program": "dft", "known_error": "In our r²SCAN tests, work functions were 0.2 eV too low on average and up to 0.7 (37 faces of 16 crystals), and five elements' mean surface energies within 21% of measurement; compounds' are untested."}, "notes": ["The surface stress is rough: in our test on one face of a metal, it went from 0.8 to 1.9 N/m with the mesh and the thickness.", "The cut breaks 24.4 Sc–Si (2.72 to 2.87 Å), 14.7 Sc–Ru (3.11 to 3.25 Å), 9.8 Sc–Sc (3.28 to 3.50 Å) and 4.9 Ru–Si (2.39 Å) bonds per nm², for the two new faces together.", "The slab is bare and stoichiometric. A learned potential (PET-OMat) chose its cut and starting positions, from which r²SCAN relaxed it. A reconstruction may have been missed, and no other thickness was tried."], "values": {"surface_energy_J_per_m2": 1.92, "work_function_eV": 3.74, "tensile_surface_stress_averaged_over_directions_N_per_m": 1.4, "outer_atoms_move_out_from_slab_middle_A": {"Sc": 0.09}}, "structure": {"cell": {"a": 11.701, "b": 3.988, "c": 10.267}, "sites": [["Sc", "4c", 0.0195, 0.25, 0.1226], ["Sc", "4c", 0.1049, 0.25, 0.4212], ["Sc", "4c", 0.2982, 0.25, 0.1605], ["Ru", "4c", 0.1778, 0.25, 0.89], ["Si", "4c", 0.0449, 0.25, 0.6949], ["Si", "4c", 0.3225, 0.25, 0.514], ["Si", "4c", 0.3424, 0.25, 0.7516]], "relaxed_in": "r²SCAN", "starting_structure": "a calculated one from the Materials Project", "slab": {"atoms": 28, "thickness_A": 11.7, "surface_cell": {"a": 3.99, "b": 10.27, "gamma": 90.0}}}, "ground_state": {"method": "r²SCAN", "program": "dft", "energy_above_hull_meV_per_atom": 0, "magnetic_order": "none"}, "run_times": {"this_property": ["The learned potential PET-OMat, first guess at the structure, which DFT may not use (28 atoms): 9 s on 4 vCPUs (AMD EPYC).", "The learned potential PET-OMat, screening and relaxations of candidate slabs, 4 runs: from 55 s (at most 112 atoms, 1 face) to 7.3 min (at most 112 atoms, 12 faces) on 16 vCPUs, summing to 13 min.", "r²SCAN relaxation in a fixed cell, 4 runs (cell with vacuum): from 37 s (28 atoms, 40 k-points, 5 steps) to 92 s (56 atoms, 30 k-points, 6 steps) on 16 vCPUs (AMD EPYC), summing to 4.3 min.", "r²SCAN single point, 7 runs: from 27 s (28 atoms, 70 k-points, cell with vacuum) to 82 s (56 atoms, 56 k-points, cell with vacuum) on 16 vCPUs (AMD EPYC), summing to 6.8 min.", "Together these used 6.5 vCPU-hours.", "These runs were for 4 cuts of its faces together."]}}